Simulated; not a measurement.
{"formula": "GaAlAs2", "space_group": "P-4m2", "property": "a dopant's or impurity's charge states, levels and formation energy", "of": {"defect": "Rh on Al's site"}, "series": ["Guests on Al's site in GaAlAs2 (P-4m2)", "Rh on Al's site in different crystals"], "results": {"r²SCAN": {"method": {"name": "r²SCAN supercell at one k-point, searched from several starting structures in PBEsol, corrected for its size, and set against HSE06's band edges, with the energies of the states that are stable or nearly so from a larger supercell of 96 atoms at four k-points", "program": "VASP 6.6.1 for the supercells and the alignment of the band edges, and our DFT code for the host's permittivities, gap in HSE06 and competing phases, with our own scripts for the search, the relaxations and the size correction", "known_error": "As it's run here, against 33 measured levels of 4d and 5d metals on a site (21 in Si or Ge), this method was 0.18 eV off on average, or 14% of the gap (35% at worst), and mostly too high, where guessing mid-gap is 26% off. Any that it didn't find in the gap (5) count as at its edge. That passed our mark. The tests of the method as it's run here weren't blind: the calculation, and our rules for which values count, were refined after results on those cases had been seen, though nothing was fitted to them. Formation energies were checked only for 8 interstitial 3d metals in Si, and were 0.43 eV (16%) from measured ones on average, and mostly too low.", "formation_energies": "They are VASP's, all raised by 0.01 eV, which is our DFT code's difference from it on single points at a charge of 0, each with its own elements. That is because VASP's PAW files here are lighter."}, "values": {"host_band_gap_in_HSE06_eV": 1.85, "stable_charges": [2, 1, 0, -1, -2], "transition_levels": [{"charges": "+2/+1", "above_valence_band_eV": 0.25, "below_conduction_band_eV": 1.6}, {"charges": "+1/0", "above_valence_band_eV": 0.57, "below_conduction_band_eV": 1.28}, {"charges": "0/-1", "above_valence_band_eV": 0.97, "below_conduction_band_eV": 0.88}, {"charges": "-1/-2", "above_valence_band_eV": 1.79, "below_conduction_band_eV": 0.06}], "formation_energy_with_fermi_level_at_valence_band_top_eV": {"+2": 1.82, "+1": 2.07, "0": 2.64, "-1": 3.61, "-2": 5.4, "-3": 7.83}, "formation_energy_with_fermi_level_in_mid_gap_eV": 2.64, "growth_for_these_energies": {"favours_the_defect": "most", "chemical_potentials_from_elements_at_0_K_eV": {"Rh": -1.3, "Al": -1.03}, "in_equilibrium_with": ["solid RhAs₃ from the Materials Project", "solid AlAs from the Materials Project", "solid RhAl from the Materials Project"]}, "unpaired_electrons": {"+2": 0, "+1": 1, "0": null, "-1": 3, "-2": 2}}, "bader_charges": {"method": "Bader's partition of r²SCAN's density in our DFT code, on VASP's structures and spins, in units of e. They are usually much smaller than formal charges.", "by_the_cell's_charge": {"+2": {"guest": -0.04, "atom_that_it_replaces": 2.11, "nearest_neighbours": [{"element": "As", "count": 4, "mean_charge": -0.73, "in_the_perfect_crystal": -1.45}]}, "+1": {"guest": -0.04, "atom_that_it_replaces": 2.11, "nearest_neighbours": [{"element": "As", "count": 4, "mean_charge": -0.81, "in_the_perfect_crystal": -1.45}]}, "0": {"guest": -0.03, "atom_that_it_replaces": 2.11, "nearest_neighbours": [{"element": "As", "count": 4, "mean_charge": -0.89, "in_the_perfect_crystal": -1.45}]}, "−1": {"guest": -0.01, "atom_that_it_replaces": 2.11, "nearest_neighbours": [{"element": "As", "count": 4, "mean_charge": -0.98, "in_the_perfect_crystal": -1.45}]}, "−2": {"guest": -0.14, "atom_that_it_replaces": 2.11, "nearest_neighbours": [{"element": "As", "count": 4, "mean_charge": -1.0, "in_the_perfect_crystal": -1.45}]}}}, "second_code": {"method": "Our DFT code repeated the stable states in r²SCAN as single points on VASP's structures and spins, with its own PAW files and its own energies of the elements. It then searched each for a lower electronic state, with the spin free and the atoms held. The structures, the band edges, any change in a larger supercell and any hydrogen-like estimate are taken from the first calculation, so those aren't checked.", "levels_above_valence_band": {"(+2/+1)": {"VASP_eV": 0.25, "dft_eV": 0.25, "difference_as_percent_of_the_gap": 0.0}, "(+1/0)": {"VASP_eV": 0.57, "dft_eV": 0.56, "difference_as_percent_of_the_gap": -0.4}, "(0/−1)": {"VASP_eV": 0.97, "dft_eV": 0.96, "difference_as_percent_of_the_gap": -0.4}, "(−1/−2)": {"VASP_eV": 1.79, "dft_eV": 1.79, "difference_as_percent_of_the_gap": 0.0}}, "formation_energy_from_the_elements_in_mid_gap": {"VASP_eV": 2.37, "dft_eV": 2.37, "difference_as_percent": 0.2}, "search_by_charge": {"+2": "It found no state more than 0.05 eV lower.", "+1": "It found no state more than 0.05 eV lower.", "0": "It found no state more than 0.05 eV lower.", "−1": "It found no state more than 0.05 eV lower.", "−2": "It found no state more than 0.05 eV lower."}}, "g0w0": {"method": "Our DFT code ran G₀W₀ from r²SCAN, without spin–orbit coupling, on the host's own cell, with a k-mesh of 4×4×3, and on the defect's closed shells, with the supercell's 48 sites and one k-point. A closed shell's quasiparticle gives the level with the atoms held, and our own code corrects that for the cell's size, taking its charge as a point. VASP's energy of the relaxation that follows is added where an electron leaves, and subtracted where one arrives. A level that takes several electrons at once is the mean of its steps. These levels weren't converged in the cell's size or checked against measurements, and a d or f level can depend strongly on the functional from which G₀W₀ starts.", "host's_gap_eV": 2.04, "levels": {"(+2/+1)": {"r²SCAN's_level_as_percent_of_HSE06's_gap": 13, "G₀W₀'s_level_above_its_valence_band_eV": 0.29, "as_percent_of_its_gap": 14, "steps": [{"from_charge": 2, "to_charge": 1, "G₀W₀'s_level_with_the_atoms_held_eV": 0.38, "r²SCAN's_relaxation_energy_eV": 0.17, "change_in_a_larger_supercell_eV": 0.07}]}}}}, "HSE06": {"method": {"name": "HSE06 supercell at one k-point, with the atoms relaxed from where r²SCAN left them after a search in PBEsol, and corrected for its size, with r²SCAN's changes of energy in a larger supercell of 96 atoms at four k-points", "program": "Our DFT code, after the semilocal runs in VASP 6.6.1, with our own scripts for the search, the relaxations and the size correction", "known_error": "As it's run here, against 33 measured levels of 4d and 5d metals on a site (21 in Si or Ge), this method was 0.12 eV off on average, or 10% of the gap (32% at worst), and mostly too high, where guessing mid-gap is 26% off. Any that it didn't find in the gap (6) count as at its edge. That passed our mark. The tests of the method as it's run here weren't blind: the calculation, and our rules for which values count, were refined after results on those cases had been seen, though nothing was fitted to them."}, "values": {"host_band_gap_eV": 1.85, "stable_charges": [2, 1, 0, -1, -2], "transition_levels": [{"charges": "+2/+1", "above_valence_band_eV": 0.14, "below_conduction_band_eV": 1.71}, {"charges": "+1/0", "above_valence_band_eV": 0.46, "below_conduction_band_eV": 1.38}, {"charges": "0/-1", "above_valence_band_eV": 0.85, "below_conduction_band_eV": 0.99}, {"charges": "-1/-2", "above_valence_band_eV": 1.76, "below_conduction_band_eV": 0.09}], "capture_of_a_carrier": {"check_of_the_relaxation_energy": {"method": "r²SCAN in VASP, on its own structures, corrected for each cell's size", "in_the_first_supercell_at_one_k_point_eV": 0.14, "in_96_atoms_with_four_k_points_eV": 0.16}, "charge_before": 0, "captures": "electron", "zero_phonon_line_eV": 0.99, "relaxation_energy_eV": 0.16, "mean_phonon_energy_meV": 30, "huang_rhys_factor": 5.6, "classical_barrier_to_nonradiative_capture_eV": 1.04, "emission_peak_if_radiative_eV": 0.83, "emission_width_at_300_K_eV": 0.23}}}, "DD-RSH-CAM": {"method": {"name": "DD-RSH-CAM supercell at one k-point, with the atoms relaxed from where r²SCAN left them after a search in PBEsol, and corrected for its size, with r²SCAN's changes of energy in a larger supercell of 96 atoms at four k-points", "program": "Our DFT code, after the semilocal runs in VASP 6.6.1, with our own scripts for the search, the relaxations and the size correction", "known_error": "As it's run here, against 31 measured levels of 4d and 5d metals on a site (21 in Si or Ge), this method was 0.17 eV off on average, or 13% of the gap (32% at worst), and mostly too high, where guessing mid-gap is 25% off. Any that it didn't find in the gap (6) count as at its edge. That passed our mark. It gave no value for 2 more. The tests of the method as it's run here weren't blind: the calculation, and our rules for which values count, were refined after results on those cases had been seen, though nothing was fitted to them."}, "values": {"host_band_gap_eV": 2.01, "stable_charges": [2, 1, 0, -1, -2], "transition_levels": [{"charges": "+2/+1", "above_valence_band_eV": 0.17, "below_conduction_band_eV": 1.85}, {"charges": "+1/0", "above_valence_band_eV": 0.45, "below_conduction_band_eV": 1.57}, {"charges": "0/-1", "above_valence_band_eV": 0.78, "below_conduction_band_eV": 1.23}, {"charges": "-1/-2", "above_valence_band_eV": 1.84, "below_conduction_band_eV": 0.17}], "capture_of_a_carrier": {"check_of_the_relaxation_energy": {"method": "r²SCAN in VASP, on its own structures, corrected for each cell's size", "in_the_first_supercell_at_one_k_point_eV": 0.14, "in_96_atoms_with_four_k_points_eV": 0.16}, "charge_before": 0, "captures": "electron", "zero_phonon_line_eV": 1.23, "relaxation_energy_eV": 0.17, "mean_phonon_energy_meV": 30, "huang_rhys_factor": 5.8, "classical_barrier_to_nonradiative_capture_eV": 1.61, "emission_peak_if_radiative_eV": 1.06, "emission_width_at_300_K_eV": 0.23}}}}, "formation_energy_from_the_elements_in_mid_gap": {"about": "The guest comes from its element at 0 K, and any atom that it replaces returns to its own, so no compound limits their chemical potentials. The Fermi level is in the middle of HSE06's gap, and each method has its own lowest charge there. The elements have r²SCAN's structures and magnetic orders in each method, but for weak moments and moves worth under 0.05 eV, and any change that r²SCAN found in a larger supercell is added in each. Unless it's noted otherwise, the r²SCAN and rev-vdW-DF2 values are VASP's, shifted by our DFT code's difference from it on single points in r²SCAN. The HSE06 value comes from the same code and supercells as its levels, with no dispersion forces. The rev-vdW-DF2 value comes from single points in VASP on r²SCAN's structures and spins, at each charge within 0.5 eV of the lowest in r²SCAN. HSE06's and rev-vdW-DF2's formation energies haven't been checked against measurements. The charge in mid-gap is 0 in r²SCAN, −1 in HSE06, 0 in rev-vdW-DF2. HSE06's value rests on elemental Rh, and a hybrid is poorly suited to a metal with partly filled d bands.", "r²SCAN": {"program": "VASP, shifted towards our DFT code", "charge": 0, "energy_eV": 2.37}, "HSE06": {"program": "our DFT code", "charge": -1, "energy_eV": 2.06, "by_charge_with_fermi_level_at_valence_band_top_eV": {"+2": 1.53, "+1": 1.67, "0": 2.13, "−1": 2.99, "−2": 4.75}}, "rev-vdW-DF2": {"program": "VASP, shifted towards our DFT code", "charge": 0, "energy_eV": 2.33}, "agreement": {"on_the_sign": "they agree", "spread_eV": 0.31, "spread_as_percent_of_the_mean_size": 14}}, "explaining_quantities": {"about": "These are for the first supercell, and the charges that came out stable, except those whose energy is only an estimate. Each functional relaxes from the last one's structure, and stops once it's predicted to gain under 8 meV more (16 in r²SCAN, after its first step), so distances may be a few hundredths of an Å off its own minimum, or still the last one's. One k-point can split bonds that should be equal, by as much as 6% for a soft centre in a narrow gap, and so a splitting of that size doesn't show a real distortion. A guest's move off its site may be false too. Orbitals are Kohn–Sham ones at the supercell's one k-point, which misses the band edges, and count from that functional's own valence-band top with no correction for the cell's charge, so they aren't transition levels. The nearest atoms needn't all be bonded.", "host_band_edges_on_r²SCAN's_structure_with_the_mean_potentials_aligned": {"r²SCAN": {"valence_band_top_eV": 0.0, "conduction_band_bottom_eV": 1.45}, "HSE06": {"valence_band_top_eV": -0.2, "conduction_band_bottom_eV": 1.65}}, "host_static_permittivity_in_r²SCAN_principal_values": [11.8, 11.8, 11.8], "r²SCAN": {"moments_and_shares": "within VASP's atomic spheres", "nearest_atoms_of_the_replaced_atom_Å": {"As": [2.45, 2.45, 2.46, 2.45]}, "by_charge": {"+2": {"nearest_atoms_Å": {"As": [2.37, 2.37, 2.4, 2.4]}, "guest_off_its_site_Å": 0.06, "largest_move_of_a_host_atom_Å": 0.13, "the_cell's_moment_μB": 0, "highest_filled_orbital": {"eV": -0.4, "percent_on_the_guest": 8}, "lowest_empty_orbital": {"eV": 0.47, "percent_on_the_guest": 46}}, "+1": {"nearest_atoms_Å": {"As": [2.39, 2.4, 2.4, 2.4]}, "guest_off_its_site_Å": 0.04, "largest_move_of_a_host_atom_Å": 0.1, "the_cell's_moment_μB": 1, "moment_on_the_guest_μB": 0.42, "highest_filled_orbital": {"eV": 0.2, "percent_on_the_guest": 42}, "lowest_empty_orbital": {"eV": 0.68, "percent_on_the_guest": 43}}, "0": {"is_settled": false, "nearest_atoms_Å": {"As": [2.4, 2.41, 2.42, 2.43]}, "guest_off_its_site_Å": 0.01, "largest_move_of_a_host_atom_Å": 0.09, "the_cell's_moment_μB": 2, "moment_on_the_guest_μB": 0.91, "highest_filled_orbital": {"eV": 0.48, "percent_on_the_guest": 41}, "lowest_empty_orbital": {"eV": 0.85, "percent_on_the_guest": 41}}, "-1": {"nearest_atoms_Å": {"As": [2.43, 2.43, 2.43, 2.44]}, "guest_off_its_site_Å": 0.01, "largest_move_of_a_host_atom_Å": 0.04, "the_cell's_moment_μB": 3, "moment_on_the_guest_μB": 1.38, "highest_filled_orbital": {"eV": 0.72, "percent_on_the_guest": 38}, "lowest_empty_orbital": {"eV": 1.35, "percent_on_the_guest": 59}}, "-2": {"nearest_atoms_Å": {"As": [2.41, 2.41, 2.42, 2.42]}, "guest_off_its_site_Å": 0.16, "largest_move_of_a_host_atom_Å": 0.13, "the_cell's_moment_μB": 2, "moment_on_the_guest_μB": 1.01, "highest_filled_orbital": {"eV": 1.07, "percent_on_the_guest": 59}, "lowest_empty_orbital": {"eV": 1.73, "percent_on_the_guest": 58}}}}, "HSE06": {"moments_and_shares": "Hirshfeld's and Voronoi's, in our DFT code", "nearest_atoms_of_the_replaced_atom_Å": {"As": [2.45, 2.45, 2.46, 2.45]}, "by_charge": {"+2": {"nearest_atoms_Å": {"As": [2.36, 2.36, 2.38, 2.39]}, "guest_off_its_site_Å": 0.07, "largest_move_of_a_host_atom_Å": 0.15, "the_cell's_moment_μB": 0, "highest_filled_orbital": {"eV": -0.44, "percent_on_the_guest": 4}, "lowest_empty_orbital": {"eV": 0.86, "percent_on_the_guest": 30}}, "+1": {"nearest_atoms_Å": {"As": [2.38, 2.39, 2.39, 2.39]}, "guest_off_its_site_Å": 0.05, "largest_move_of_a_host_atom_Å": 0.11, "the_cell's_moment_μB": 1, "moment_on_the_guest_μB": 0.45, "highest_filled_orbital": {"eV": 0.03, "percent_on_the_guest": 23}, "lowest_empty_orbital": {"eV": 1.05, "percent_on_the_guest": 30}}, "0": {"nearest_atoms_Å": {"As": [2.39, 2.4, 2.42, 2.42]}, "guest_off_its_site_Å": 0.01, "largest_move_of_a_host_atom_Å": 0.11, "the_cell's_moment_μB": 2, "moment_on_the_guest_μB": 0.99, "highest_filled_orbital": {"eV": 0.3, "percent_on_the_guest": 23}, "lowest_empty_orbital": {"eV": 1.19, "percent_on_the_guest": 28}}, "-1": {"nearest_atoms_Å": {"As": [2.43, 2.43, 2.43, 2.44]}, "guest_off_its_site_Å": 0.02, "largest_move_of_a_host_atom_Å": 0.04, "the_cell's_moment_μB": 3, "moment_on_the_guest_μB": 1.54, "highest_filled_orbital": {"eV": 0.55, "percent_on_the_guest": 21}, "lowest_empty_orbital": {"eV": 1.82, "percent_on_the_guest": 40}}, "-2": {"nearest_atoms_Å": {"As": [2.41, 2.41, 2.42, 2.43]}, "guest_off_its_site_Å": 0.18, "largest_move_of_a_host_atom_Å": 0.14, "the_cell's_moment_μB": 2, "moment_on_the_guest_μB": 1.14, "highest_filled_orbital": {"eV": 0.87, "percent_on_the_guest": 38}, "lowest_empty_orbital": {"eV": 2.29, "percent_on_the_guest": 38}}}}, "DD-RSH-CAM": {"moments_and_shares": "Hirshfeld's and Voronoi's, in our DFT code", "nearest_atoms_of_the_replaced_atom_Å": {"As": [2.45, 2.45, 2.45, 2.45]}, "by_charge": {"+2": {"nearest_atoms_Å": {"As": [2.34, 2.35, 2.37, 2.38]}, "guest_off_its_site_Å": 0.08, "largest_move_of_a_host_atom_Å": 0.16, "the_cell's_moment_μB": 0, "highest_filled_orbital": {"eV": -0.44, "percent_on_the_guest": 4}, "lowest_empty_orbital": {"eV": 1.0, "percent_on_the_guest": 28}}, "+1": {"nearest_atoms_Å": {"As": [2.37, 2.38, 2.38, 2.38]}, "guest_off_its_site_Å": 0.04, "largest_move_of_a_host_atom_Å": 0.11, "the_cell's_moment_μB": 1, "moment_on_the_guest_μB": 0.56, "highest_filled_orbital": {"eV": -0.02, "percent_on_the_guest": 20}, "lowest_empty_orbital": {"eV": 1.14, "percent_on_the_guest": 28}}, "0": {"nearest_atoms_Å": {"As": [2.4, 2.4, 2.43, 2.43]}, "guest_off_its_site_Å": 0.0, "largest_move_of_a_host_atom_Å": 0.11, "the_cell's_moment_μB": 2, "moment_on_the_guest_μB": 1.2, "highest_filled_orbital": {"eV": 0.22, "percent_on_the_guest": 18}, "lowest_empty_orbital": {"eV": 1.19, "percent_on_the_guest": 24}}, "-1": {"nearest_atoms_Å": {"As": [2.44, 2.44, 2.45, 2.45]}, "guest_off_its_site_Å": 0.02, "largest_move_of_a_host_atom_Å": 0.04, "the_cell's_moment_μB": 3, "moment_on_the_guest_μB": 1.73, "highest_filled_orbital": {"eV": 0.44, "percent_on_the_guest": 16}, "lowest_empty_orbital": {"eV": 2.07, "percent_on_the_guest": 39}}, "-2": {"nearest_atoms_Å": {"As": [2.42, 2.43, 2.44, 2.44]}, "guest_off_its_site_Å": 0.2, "largest_move_of_a_host_atom_Å": 0.13, "the_cell's_moment_μB": 2, "moment_on_the_guest_μB": 1.3, "highest_filled_orbital": {"eV": 0.79, "percent_on_the_guest": 35}, "lowest_empty_orbital": {"eV": 2.58, "percent_on_the_guest": 21}}}}}, "structure": {"host": {"relaxed_in": "r²SCAN", "relaxed_by": "our DFT code", "cell": {"a": 4.014, "c": 5.669}, "sites": [["Ga", "1a", 0, 0, 0], ["Al", "1c", 0.5, 0.5, 0.5], ["As", "2g", 0, 0.5, 0.2507]], "starting_structure": "an ordered model of a disordered alloy, made by putting other elements into a structure from the Materials Project or the Crystallography Open Database and relaxing it with the learned potential PET-OMat"}, "defect_in_r²SCAN": {"supercell_vectors_Å": [[-4.014, -8.028, -5.669], [4.014, -8.028, 5.669], [-8.028, 4.014, 5.669]], "the_16_nearest_atoms_from_the_guest_by_charge_Å": {"+2": [["As", -1.91, 0.0, -1.41], ["As", 1.9, 0.0, -1.43], ["As", -0.04, 1.99, 1.33], ["As", -0.02, -2.01, 1.32], ["Ga", 2.02, 1.97, 2.76], ["Ga", 2.02, -1.99, 2.76], ["Al", 3.99, -0.01, -0.02], ["Ga", -2.06, -2.0, 2.78], ["Ga", -2.06, 1.99, 2.79], ["Al", -4.01, 0.01, 0.0], ["Ga", 1.94, -2.04, -2.9], ["Al", 0.01, 4.06, -0.11], ["Ga", -1.96, 2.05, -2.9], ["Al", -0.02, -4.06, -0.12], ["Ga", 1.97, 2.05, -2.9], ["Ga", -1.98, -2.05, -2.91]], "+1": [["As", -0.01, 1.94, 1.4], ["As", 2.02, -0.01, -1.28], ["As", -2.02, 0.01, -1.29], ["As", 0.01, -1.96, 1.39], ["Ga", 1.98, -2.02, -2.77], ["Ga", 2.0, 2.01, -2.76], ["Ga", -2.0, -2.01, -2.79], ["Ga", -1.99, 2.02, -2.79], ["Ga", 2.02, 1.97, 2.84], ["Ga", -2.02, -1.99, 2.84], ["Ga", 2.02, -1.99, 2.85], ["Ga", -2.03, 1.98, 2.85], ["Al", -0.01, 4.03, -0.01], ["Al", 0.01, -4.03, -0.02], ["Al", -4.08, 0.01, 0.07], ["Al", 4.08, -0.02, 0.06]], "0, not settled": [["As", -0.01, 1.93, 1.43], ["As", -0.01, -1.93, 1.43], ["As", -1.98, 0.0, -1.4], ["As", 1.98, 0.0, -1.4], ["Al", 0.0, 3.96, -0.03], ["Al", 0.0, -3.97, -0.03], ["Al", 4.0, 0.0, -0.01], ["Al", -4.01, 0.0, -0.01], ["Ga", 2.01, 2.0, 2.84], ["Ga", 2.01, -2.0, 2.84], ["Ga", -2.01, 2.0, -2.85], ["Ga", -2.0, -2.0, -2.85], ["Ga", 2.0, -2.0, -2.85], ["Ga", -2.02, 1.99, 2.85], ["Ga", 2.01, 1.99, -2.86], ["Ga", -2.02, -2.0, 2.85]], "-1": [["As", -1.98, -0.01, -1.41], ["As", 1.98, 0.0, -1.41], ["As", 0.0, 1.99, 1.4], ["As", 0.0, -2.0, 1.39], ["Al", 3.99, 0.0, -0.02], ["Al", 0.0, 3.99, 0.0], ["Ga", 1.98, -2.03, 2.82], ["Al", -3.99, 0.0, -0.03], ["Ga", -1.99, 2.02, 2.82], ["Ga", 1.98, 2.03, 2.82], ["Ga", -1.99, -2.02, 2.82], ["Al", 0.0, -4.0, 0.0], ["Ga", -2.01, 1.98, -2.84], ["Ga", 2.01, 1.98, -2.85], ["Ga", -2.01, -1.99, -2.84], ["Ga", 2.01, -1.99, -2.84]], "-2": [["As", 2.1, 0.0, -1.19], ["As", -2.08, -0.01, -1.22], ["As", 0.02, 1.9, 1.49], ["As", 0.02, -1.9, 1.5], ["Ga", -2.04, 1.96, -2.65], ["Ga", 2.05, 1.97, -2.63], ["Ga", 2.06, -1.96, -2.63], ["Ga", -2.03, -1.97, -2.65], ["Al", 0.02, -3.96, 0.19], ["Al", -0.02, 3.96, 0.18], ["Ga", -1.93, 2.01, 2.95], ["Al", -4.06, 0.0, 0.13], ["Ga", -1.93, -2.01, 2.96], ["Ga", 1.97, 2.03, 2.96], ["Ga", 1.97, -2.02, 2.96], ["Al", 4.1, 0.01, 0.15]]}}}, "notes": {"on all the methods": ["Charges from +2 to −4 were calculated, in a supercell of 48 atoms whose images lie 10.6 Å apart. There, at one mean-value k-point, away from Γ, VASP relaxed 48 defect structures with PBEsol, and then, with r²SCAN, the best at each charge that the defect held. A relaxation stops, often at its first step in the second functional, once it is predicted to gain under 4 meV more in the first or 8 meV in the second (16 after its first step), and that gain is counted. One that runs out of steps may have up to 50 meV left. The size correction (after Kumagai and Oba) uses a static permittivity of 11.8. Of the structures in PBEsol, 20 began from random distortions, at charges of +2, +1, 0, −1 and −2. Where PBEsol left other forms near the best there, the lowest few were relaxed in r²SCAN too. That stage found no clearly lower state that is counted.", "An electron that might trap itself beside it wasn't sought.", "Only the nearest neighbours are listed, so longer bonds may be left out.", "Every value leaves out spin–orbit coupling, which in r²SCAN narrows the host's gap by 0.10 eV (7%).", "The host was relaxed with its symmetry kept. On a coarser k-mesh that both codes took, VASP's gap with the supercell's PAW files differs from our DFT code's in HSE06 by −0.003 eV (−0.2%), and in DD-RSH-CAM by −0.003 eV (−0.2%).", "DD-RSH-CAM's share of exact exchange comes from the electronic permittivity in r²SCAN, and wasn't made self-consistent. Fitted to the screening in the random-phase approximation on r²SCAN's bands, its inverse range is 1.20 Å⁻¹.", "The search can still miss a lower structure. In 91 settled defects of a random sample, twelve further random starting structures at each charge that they held lowered the least energy at some Fermi level by over 0.1 eV in 11, in r²SCAN's first supercell. The median of those falls was 0.4 eV (17% of the gap), and the largest 1.9 eV. Counting unstable charges too, 27 of 424 states fell by over 0.1 eV. This record's values include no such further random structures.", "To scale any error here, 0.1 eV is 5.4% of this crystal's gap in HSE06. The tests and other runs of ours that the methods' notes cite mostly used earlier builds of the programs."], "on r²SCAN": ["Aligned by the mean electrostatic potential, HSE06's valence-band top lies 0.20 eV below r²SCAN's, and its conduction-band bottom 0.19 eV above r²SCAN's, whose gap is 1.45 eV with the supercell's settings. Unless it is said below, a deep level stays put while those edges move, so its depth changes by that edge's shift.", "With r²SCAN, VASP also relaxed the states that are stable or nearly so in a larger supercell, of 96 atoms whose images lie 13.9 Å apart, and corrected them likewise. That changed their energies by +0.14 eV at +2, +0.21 eV at +1, +0.14 eV at 0, +0.02 eV at −1 and +0.02 eV at −2. In that cell they and the perfect crystal were last relaxed with four k-points in place of one, which by itself changed their energies by up to 0.16 eV. The results include those changes, while the structures and the relaxation that follows a capture are the first cell's. Any other charge takes the change of the nearest one that was repeated. Counting from the valence-band top, the first cell alone gave (+2/+1) at 0.18 eV; (+1/0) at 0.64 eV; (0/−1) at 1.09 eV; (−1/−2) at 1.79 eV. A still larger cell might move (0/−1) and the formation energy by up to as much again, either way.", "At a charge of 0, with two unpaired electrons and 65% of the atoms' spin on one Rh, it has 4 As at 2.40 to 2.43 Å, where Al had 4 As at 2.45 Å. At a charge of −1, with three unpaired electrons and 66% of the atoms' spin on one Rh, it has 4 As at 2.43 Å, where Al had 4 As at 2.45 Å. At a charge of +1, with one unpaired electron and 61% of the atoms' spin on one Rh, it has 4 As at 2.40 Å, where Al had 4 As at 2.45 Å. At a charge of +2, it has 4 As at 2.37 to 2.40 Å, where Al had 4 As at 2.45 Å. At a charge of −2, with two unpaired electrons and 70% of the atoms' spin on one Rh, it has 4 As at 2.42 Å, where Al had 4 As at 2.45 Å.", "These energies put the crystal 4 meV per atom above its competing phases of other formulas, which is within the functional's error, so it is taken as level with them, which narrows the chemical potentials' range or fixes them.", "At a charge of −1 the defect can capture a hole from the valence-band top, which frees 0.97 eV. The atoms then move, by 1.5 amu^½ Å in mass-weighted distance, and give 0.12 eV to phonons, so the emission peaks at 0.85 eV. Of that relaxation, 0.03 eV is the correction for the cell's size, mostly for the ions' polarisation beyond it. The motion and its forces are only those within the cell. By the forces that set off that motion, the phonons' mean energy is 30 meV, and so the Huang–Rhys factor is 3.9. That makes the band 0.14 eV wide at half its height in the cold, and 0.19 eV at 300 K. The two states' parabolas cross 1.6 eV up, which is the classical barrier to capture without light. Any error in HSE06's gap passes into these energies. Stiff modes rule the phonons' mean energy, so the Huang–Rhys factor is a lower bound. This isn't the light of a transition within Rh's own d or f shells, which wasn't calculated. In our tests of an earlier version of this method in GaN, emission peaks were 0.15 to 0.9 eV too low, or 4 to 26% of its gap.", "Where Rh has a partly filled d or f shell, its levels are less sure, since r²SCAN misplaces such a shell. The spin isn't settled, since in the first supercell, with no unpaired electrons the charge of 0 lies only about 0.02 eV higher than with two. That near the valence-band top, and at so high a charge, (+2/+1) may not lie in the gap at all, given the error of the correction for the cell's size. That near the conduction-band bottom, and at so high a charge, (−1/−2) may not lie in the gap at all, given the error of the correction for the cell's size.", "With the Fermi level at the valence-band top, the formation energy is 10.65 eV at a charge of −4. By these runs that charge is never stable, and in a larger cell the defect may not keep it.", "At a charge of −3, where it isn't stable, the last carriers may be the band's own, which only so small a cell holds near the defect. The level (−1/−2) lies inside r²SCAN's own conduction band, and would leave the gap if it moved with that edge to HSE06's.", "The chemical potentials rest on energies at 0 K in r²SCAN, by our DFT code, of the elements, the host and any competing phases, each relaxed within its symmetry and searched for lower magnetic states in small cells. Those phases were picked from lists of known and predicted crystals by earlier calculations and learned potentials' estimates, so one may have been missed. Unmeasured cells that seem to be only the host with a little of the guest weren't counted."], "on HSE06": ["Our DFT code then relaxed the perfect cell and nine of the defect's structures in HSE06, on the same lattice. The perfect cell's atoms hardly moved. The valence-band top and the gap of 1.85 eV are HSE06's by our DFT code for the crystal's own cell, whose atoms were relaxed likewise, but on a k-mesh and with its symmetry kept. That hardly changed the gap.", "At each structure's end our DFT code searched for a lower electronic state, with the net spin free. The atoms were held in that search, so it can miss a state that is lower only once they have moved. For the states that count it found none more than 0.03 eV lower.", "With r²SCAN, VASP also relaxed the states that are stable or nearly so in a larger supercell, of 96 atoms whose images lie 13.9 Å apart, and corrected them likewise. That changed their energies by +0.14 eV at +2, +0.21 eV at +1, +0.14 eV at 0, +0.02 eV at −1 and +0.02 eV at −2. In that cell they and the perfect crystal were last relaxed with four k-points in place of one, which by itself changed their energies by up to 0.16 eV. HSE06 wasn't run in that cell, and its energies at those charges are given the same changes. A still larger cell might move a level by up to as much again, either way. Any other charge takes the change of the nearest one that was repeated.", "As the Fermi level rises through the gap, the defect's charge goes from +2 to +1, then 0, then −1, then −2. (+2/+1) lies 0.14 eV above the valence-band top and 1.71 eV below the conduction-band bottom. (+1/0) lies 0.46 eV above the valence-band top and 1.38 eV below the conduction-band bottom. (0/−1) lies 0.85 eV above the valence-band top and 0.99 eV below the conduction-band bottom. (−1/−2) lies 1.76 eV above the valence-band top and 0.09 eV below the conduction-band bottom.", "Counting from the valence-band top, the study from r²SCAN's energies, in the same gap, has (+2/+1) at 0.25 eV; (+1/0) at 0.57 eV; (0/−1) at 0.97 eV; (−1/−2) at 1.79 eV.", "At a charge of 0, with two unpaired electrons and 50% of the atoms' spin on one Rh, it has 4 As at 2.39 to 2.42 Å, where Al had 4 As at 2.45 Å. At a charge of +1, with one unpaired electron and 45% of the atoms' spin on one Rh, it has 4 As at 2.39 Å, where Al had 4 As at 2.45 Å. At a charge of −1, with three unpaired electrons and 51% of the atoms' spin on one Rh, it has 4 As at 2.43 Å, where Al had 4 As at 2.45 Å. At a charge of +2, it has 4 As at 2.36 to 2.39 Å, where Al had 4 As at 2.45 Å. At a charge of −2, with two unpaired electrons and 57% of the atoms' spin on one Rh, it has 4 As at 2.42 Å, where Al had 4 As at 2.45 Å.", "The defect's own relaxation in HSE06 gained 0.01 eV at +2, 0.00 eV at +1, 0.00 eV at 0, 0.00 eV at −1, 0.01 eV at −2, 0.01 eV at −3 and 0.01 eV at −4.", "At a charge of 0 the defect can capture an electron from the conduction-band bottom, which frees 0.99 eV. The atoms then move, by 1.8 amu^½ Å in mass-weighted distance, and give 0.16 eV to phonons, so the emission peaks at 0.83 eV. Of that relaxation, 0.04 eV is the correction for the cell's size, mostly for the ions' polarisation beyond it. The motion and its forces are only those within the cell. By the forces that set off that motion, the phonons' mean energy is 30 meV, and so the Huang–Rhys factor is 5.6. That makes the band 0.16 eV wide at half its height in the cold, and 0.23 eV at 300 K. The two states' parabolas cross 1.0 eV up, which is the classical barrier to capture without light. Any error in HSE06's gap passes into these energies. Stiff modes rule the phonons' mean energy, so the Huang–Rhys factor is a lower bound. This isn't the light of a transition within Rh's own d or f shells, which wasn't calculated. This hybrid's light, as it's calculated here, wasn't checked against measurement.", "Where Rh has a partly filled d or f shell, its levels are less sure, since its starting structures and spins come from semilocal functionals, and a hybrid too can misplace such a shell. That near the valence-band top, and at so high a charge, (+2/+1) may not lie in the gap at all, given the error of the correction for the cell's size. That near the conduction-band bottom, and at so high a charge, (−1/−2) may not lie in the gap at all, given the error of the correction for the cell's size."], "on DD-RSH-CAM": ["Our DFT code then relaxed the perfect cell and nine of the defect's structures in DD-RSH-CAM, on the same lattice. The perfect cell's atoms moved by up to 0.01 Å, which gained 0.01 eV, and the defect's structures were given the same moves beforehand. The valence-band top and the gap of 2.01 eV are DD-RSH-CAM's by our DFT code for the crystal's own cell, whose atoms were relaxed likewise, but on a k-mesh and with its symmetry kept. That narrowed the gap by 0.01 eV. DD-RSH-CAM's share of exact exchange falls from 100% at short range to 10% at long range, which is the inverse of the crystal's electronic permittivity, and is half way between at 0.4 Å.", "At each structure's end our DFT code searched for a lower electronic state, with the net spin free. The atoms were held in that search, so it can miss a state that is lower only once they have moved. For the states that count it found none more than 0.03 eV lower.", "With r²SCAN, VASP also relaxed the states that are stable or nearly so in a larger supercell, of 96 atoms whose images lie 13.9 Å apart, and corrected them likewise. That changed their energies by +0.14 eV at +2, +0.21 eV at +1, +0.14 eV at 0, +0.02 eV at −1 and +0.02 eV at −2. In that cell they and the perfect crystal were last relaxed with four k-points in place of one, which by itself changed their energies by up to 0.16 eV. DD-RSH-CAM wasn't run in that cell, and its energies at those charges are given the same changes. A still larger cell might move a level by up to as much again, either way. Any other charge takes the change of the nearest one that was repeated.", "As the Fermi level rises through the gap, the defect's charge goes from +2 to +1, then 0, then −1, then −2. (+2/+1) lies 0.17 eV above the valence-band top and 1.85 eV below the conduction-band bottom. (+1/0) lies 0.45 eV above the valence-band top and 1.57 eV below the conduction-band bottom. (0/−1) lies 0.78 eV above the valence-band top and 1.23 eV below the conduction-band bottom. (−1/−2) lies 1.84 eV above the valence-band top and 0.17 eV below the conduction-band bottom.", "Counting from the valence-band top, the study from r²SCAN's energies, in HSE06's gap of 1.8 eV, has (+2/+1) at 0.25 eV; (+1/0) at 0.57 eV; (0/−1) at 0.97 eV; (−1/−2) at 1.79 eV. That puts (+2/+1) 1.60 eV, (+1/0) 1.28 eV, (0/−1) 0.88 eV and (−1/−2) 0.06 eV below HSE06's conduction-band bottom.", "At a charge of 0, with two unpaired electrons and 60% of the atoms' spin on one Rh, it has 4 As at 2.40 to 2.43 Å, where Al had 4 As at 2.45 Å. At a charge of +1, with one unpaired electron and 55% of the atoms' spin on one Rh, it has 4 As at 2.38 Å, where Al had 4 As at 2.45 Å. At a charge of −1, with three unpaired electrons and 58% of the atoms' spin on one Rh, it has 4 As at 2.45 Å, where Al had 4 As at 2.45 Å. At a charge of +2, it has 4 As at 2.34 to 2.38 Å, where Al had 4 As at 2.45 Å. At a charge of −2, with two unpaired electrons and 65% of the atoms' spin on one Rh, it has 4 As at 2.43 Å, where Al had 4 As at 2.45 Å.", "The defect's own relaxation in DD-RSH-CAM gained 0.01 eV at +2, 0.01 eV at +1, 0.01 eV at 0, 0.01 eV at −1, 0.02 eV at −2, 0.02 eV at −3 and 0.02 eV at −4.", "At a charge of 0 the defect can capture an electron from the conduction-band bottom, which frees 1.23 eV. The atoms then move, by 1.8 amu^½ Å in mass-weighted distance, and give 0.17 eV to phonons, so the emission peaks at 1.06 eV. Of that relaxation, 0.04 eV is the correction for the cell's size, mostly for the ions' polarisation beyond it. The motion and its forces are only those within the cell. By the forces that set off that motion, the phonons' mean energy is 30 meV, and so the Huang–Rhys factor is 5.8. That makes the band 0.17 eV wide at half its height in the cold, and 0.23 eV at 300 K. The two states' parabolas cross 1.6 eV up, which is the classical barrier to capture without light. Any error in DD-RSH-CAM's gap passes into these energies. Stiff modes rule the phonons' mean energy, so the Huang–Rhys factor is a lower bound. This isn't the light of a transition within Rh's own d or f shells, which wasn't calculated. This hybrid's light, as it's calculated here, wasn't checked against measurement.", "Where Rh has a partly filled d or f shell, its levels are less sure, since its starting structures and spins come from semilocal functionals, and a hybrid too can misplace such a shell. That near the valence-band top, and at so high a charge, (+2/+1) may not lie in the gap at all, given the error of the correction for the cell's size. That near the conduction-band bottom, and at so high a charge, (−1/−2) may not lie in the gap at all, given the error of the correction for the cell's size."]}, "run_times": ["HSE06 single point, with a search for lower states, in our DFT code, 2 runs (48 atoms): 235 to 367 s each on 8 vCPUs (AMD EPYC, Intel Xeon).", "HSE06 relaxation, with a search for lower states, in our DFT code, 10 runs (48 atoms): 103 to 1,637 s each on 8 vCPUs (AMD EPYC, Intel Xeon).", "HSE06 band edges of the host in our DFT code, 2 runs (4 atoms): 6 to 10 s each on 16 vCPUs (AMD EPYC, Intel Xeon).", "HSE06 relaxation of the host's own cell in our DFT code (4 atoms): 9 s on 8 vCPUs (AMD EPYC).", "DD-RSH-CAM single point, with a search for lower states, in our DFT code, 2 runs (48 atoms): 261 to 794 s each on 8 vCPUs (AMD EPYC, Intel Xeon).", "DD-RSH-CAM relaxation, with a search for lower states, in our DFT code, 10 runs (48 atoms): 252 to 2,047 s each on 8 vCPUs (AMD EPYC, Intel Xeon).", "DD-RSH-CAM band edges of the host in our DFT code, 2 runs (4 atoms): 14 to 33 s each on 16 vCPUs (AMD EPYC, Intel Xeon).", "DD-RSH-CAM relaxation of the host's own cell in our DFT code (4 atoms): 11 s on 8 vCPUs (AMD EPYC).", "HSE06 single point of a reference in our DFT code, 2 runs (1 atoms): 7 to 16 s each on 8 vCPUs (AMD EPYC).", "r²SCAN single point, with a search for lower states, in our DFT code, 6 runs (48 atoms): 46 to 227 s each on 8 vCPUs (AMD EPYC, Intel Xeon).", "r²SCAN single point of a reference in our DFT code, 2 runs (1 atoms): 3 to 5 s each on 8 vCPUs (AMD EPYC).", "G₀W₀ of the host in our DFT code (4 atoms): 11 s on 16 vCPUs (AMD EPYC).", "G₀W₀ of a doped supercell in our DFT code (48 atoms): 51 s on 16 vCPUs (AMD EPYC)."]}